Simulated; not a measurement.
{"formula": "SrScAs", "space_group": "I4/mmm", "property": "orbital make-up of the electronic states", "method": {"name": "r²SCAN+rVV10, with Löwdin's projections of the states", "program": "our DFT code", "known_error": "In our tests on 61 crystals, our DFT code and VASP agreed within 0.05 eV on a centre and 1 point on a share nine times in ten, but another choice of orbitals often changes a share by 10 to 60% of itself, and typically moves a centre by 0.1 eV, or by 0.3 for an early metal's d and 0.7 for a metal's p."}, "notes": ["Our DFT code projects the states on free atoms' orbitals, made orthogonal by Löwdin's method, and our own script averages over energy, so counts and shares are approximate.", "A shell's centre is the mean energy of the middle 80% of its filled states, over all its element's atoms, and its marks are the means around their 10% and 90% points. Its count includes its share of the bonds, so a formally empty shell has one too.", "Energies are from the Fermi level, and states are counted down to −17 eV. A shell may have gaps between its marks, so its centre is a mean and needn't be a level. Weight in a distant band can pull a mark far out, and the centre too.", "Densities of states are of both spins, and are converged to about 5%, except beside narrow peaks and in dips. Those at the Fermi level are averaged over about 0.1 eV, so beside a steep edge they take in its tail.", "The rest of the states lies in shells that aren't named, such as most elements' outer s, or in no orbital, as between the atoms. Most metals' empty p shells aren't projected on, so their neighbours' counts and shares take in part of that weight.", "The empty d shell of Sr is projected on for the shares, and not for the counts.", "The d shells of Sr and Sc are wide enough to take in part of the neighbours' states, so their weight in the filled states and at the Fermi level can be too high.", "The remaining notes are on the crystal's structure and ground state.", "r²SCAN+rVV10 can give a metal moments that are too large, or that the real one lacks, and can choose the wrong order."], "values": {"filled_shells": {"Sc 3d": {"electrons_per_atom": 1.9, "centre_eV": -1.67, "lower_mark_eV": -5.2, "upper_mark_eV": -0.3}, "As 4s": {"electrons_per_atom": 1.7, "centre_eV": -11.32, "lower_mark_eV": -11.7, "upper_mark_eV": -10.5}, "As 4p": {"electrons_per_atom": 4.5, "centre_eV": -3.31, "lower_mark_eV": -4.4, "upper_mark_eV": -2.4}}, "states_at_the_fermi_level_per_eV_per_atom": 0.54, "mean_states_per_eV_per_atom_in_ranges_from_the_fermi_level": {"−1.5 to 0 eV": 0.41, "−0.3 to 0 eV": 0.41, "0 to 0.3 eV": 0.85, "0 to 1.5 eV": 0.93}, "shares_at_the_fermi_level_percent": {"Sc 3d": 50, "Sr 4d": 39, "As 4p": 3, "the rest": 7}, "states_at_the_fermi_level_per_eV_per_atom_of_its_element": {"Sr 4d": 0.64, "Sc 3d": 0.81, "As 4s": 0.008, "As 4p": 0.045}}, "structure": {"cell": {"a": 4.414, "c": 15.978}, "sites": [["Sr", "4e", 0, 0, 0.1749], ["Sc", "4c", 0, 0.5, 0], ["As", "4e", 0, 0, 0.3803]], "relaxed_in": "r²SCAN+rVV10", "starting_structure": "a calculated one from the Alexandria database"}, "ground_state": {"method": "r²SCAN+rVV10", "program": "our DFT code", "energy_above_hull_meV_per_atom": 40, "magnetic_order": "ferromagnetic"}, "notes_on_the_results": {"notes": ["Within 1.5 eV of the Fermi level the density of states, per eV and atom and averaged over about 0.1 eV, is highest (1.27) at +0.40 eV. Within 1.5 eV of the Fermi level it is lowest (0.20) at the lower end of that range."]}, "run_times": {"this_property": ["Our DFT code, r²SCAN+rVV10 single point with density of states, 2 runs (6 atoms, 8×8×8 k-mesh, 16×16×16 k-mesh for the density of states, spin-polarised): 34 to 44 s each on 16 vCPUs (AMD EPYC).", "Of these, the runs added for the analysis of the shells (methods run: r²SCAN+rVV10) used 9.1 vCPU-minutes.", "Of these, the runs added for the analysis of the Fermi level (methods run: r²SCAN+rVV10) used 12 vCPU-minutes.", "A calculation may also rest on runs that weren't added for it."]}}